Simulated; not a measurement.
{"formula": "BiSc3(BO3)4", "space_group": "R32", "property": "Raman spectrum", "method": {"name": "harmonic modes at Γ, from force constants, Born charges and Raman tensors by perturbation theory in r²SCAN, with Placzek's formula for a powder's areas at 532 nm and 300 K, off resonance", "program": "The DFT code, with our own scripts for the modes, their symmetries and their areas", "known_error": "In our tests on 40 insulators, half of 110 measured Raman lines were met within 1.4%, and nine in ten within 7%; none of those crystals had an imaginary mode at Γ."}, "notes": ["Strongest means of largest area. Widths aren't calculated, and a narrow line may stand taller.", "Only a few kinds of bond are examined in naming a mode's motion, so it may also stretch others.", "The vibrations are calculated without spin–orbit coupling, which can shift them with such heavy atoms.", "Stability away from Γ wasn't calculated.", "The remaining notes are on the crystal's structure and ground state.", "With spin–orbit coupling a gap in r²SCAN is usually too narrow, so it needn't be nearer the real one than the gap without."], "caution": "Some of these results are doubtful; see the notes after them.", "values": {"lines_allowed_by_symmetry": 26, "strongest_line_cm-1": null, "strongest_line_percent_of_area": null, "strongest_line_efficiency_1e-9_per_cm_per_sr": null, "total_efficiency_1e-9_per_cm_per_sr": null, "lines": [{"frequency_cm-1": 82, "symmetry": "E", "area_percent_of_strongest": null, "kinetic_energy_and_motion": "Bi 52%, O 26%, Sc 19%"}, {"frequency_cm-1": 143, "symmetry": "E", "area_percent_of_strongest": null, "kinetic_energy_and_motion": "O 59%, Sc 30%; shifts BO₃ groups"}, {"frequency_cm-1": 171, "symmetry": "A1", "area_percent_of_strongest": null, "kinetic_energy_and_motion": "O 47%, Sc 41%; shifts BO₃ groups"}, {"frequency_cm-1": 173, "symmetry": "E", "area_percent_of_strongest": null, "kinetic_energy_and_motion": "O 76%, Sc 16%; turns BO₃ groups"}, {"frequency_cm-1": 194, "symmetry": "E", "area_percent_of_strongest": null, "kinetic_energy_and_motion": "O 63%, Sc 20%; shifts BO₃ groups"}, {"frequency_cm-1": 244, "symmetry": "E", "area_percent_of_strongest": null, "kinetic_energy_and_motion": "O 88%; turns BO₃ groups"}, {"frequency_cm-1": 271, "symmetry": "E", "area_percent_of_strongest": null, "kinetic_energy_and_motion": "Sc 43%, O 42%"}, {"frequency_cm-1": 291, "symmetry": "E", "area_percent_of_strongest": null, "kinetic_energy_and_motion": "O 76%, Sc 24%; turns BO₃ groups"}, {"frequency_cm-1": 302, "symmetry": "A1", "area_percent_of_strongest": null, "kinetic_energy_and_motion": "O 64%, Sc 36%"}, {"frequency_cm-1": 319, "symmetry": "E", "area_percent_of_strongest": null, "kinetic_energy_and_motion": "O 78%, Sc 18%"}, {"frequency_cm-1": 379, "symmetry": "E", "area_percent_of_strongest": null, "kinetic_energy_and_motion": "O 64%, Sc 29%; stretches Sc–O"}, {"frequency_cm-1": 386, "symmetry": "E", "area_percent_of_strongest": null, "kinetic_energy_and_motion": "O 60%, Sc 36%; stretches Sc–O"}, {"frequency_cm-1": 426, "symmetry": "E", "area_percent_of_strongest": null, "kinetic_energy_and_motion": "O 71%, Sc 25%; stretches Sc–O"}, {"frequency_cm-1": 456, "symmetry": "A1", "area_percent_of_strongest": null, "kinetic_energy_and_motion": "O 75%, Sc 21%; stretches Sc–O"}, {"frequency_cm-1": 574, "symmetry": "E", "area_percent_of_strongest": null, "kinetic_energy_and_motion": "O 86%; bends BO₃ groups"}, {"frequency_cm-1": 609, "symmetry": "A1", "area_percent_of_strongest": null, "kinetic_energy_and_motion": "O 89%; bends BO₃ groups"}, {"frequency_cm-1": 628, "symmetry": "E", "area_percent_of_strongest": null, "kinetic_energy_and_motion": "O 86%; bends BO₃ groups"}, {"frequency_cm-1": 657, "symmetry": "E", "area_percent_of_strongest": null, "kinetic_energy_and_motion": "O 84%, B 15%; bends BO₃ groups"}, {"frequency_cm-1": 725, "symmetry": "E", "area_percent_of_strongest": null, "kinetic_energy_and_motion": "B 69%, O 30%; bends BO₃ groups"}, {"frequency_cm-1": 963, "symmetry": "A1", "area_percent_of_strongest": null, "kinetic_energy_and_motion": "O 100%; stretches B–O symmetrically"}, {"frequency_cm-1": 966, "symmetry": "E", "area_percent_of_strongest": null, "kinetic_energy_and_motion": "O 99%; stretches B–O symmetrically"}, {"frequency_cm-1": 984, "symmetry": "A1", "area_percent_of_strongest": null, "kinetic_energy_and_motion": "O 98%; stretches B–O symmetrically"}, {"frequency_cm-1": 1232, "symmetry": "E", "area_percent_of_strongest": null, "kinetic_energy_and_motion": "B 76%, O 24%; stretches B–O antisymmetrically"}, {"frequency_cm-1": 1248, "symmetry": "E", "area_percent_of_strongest": null, "kinetic_energy_and_motion": "B 74%, O 26%; stretches B–O antisymmetrically"}, {"frequency_cm-1": 1269, "symmetry": "E", "area_percent_of_strongest": null, "kinetic_energy_and_motion": "B 71%, O 28%; stretches B–O antisymmetrically"}, {"frequency_cm-1": 1270, "symmetry": "A1", "area_percent_of_strongest": null, "kinetic_energy_and_motion": "B 73%, O 26%; stretches B–O antisymmetrically"}], "optical_modes_by_where_symmetry_allows_them": {"Raman": "7A1", "infrared": "12A2", "Raman and infrared": "19E"}, "mean_electronic_permittivity": 3.83}, "structure": {"cell": {"a": 9.813, "c": 7.91}, "sites": [["Bi", "3a", 0, 0, 0], ["Sc", "9d", 0.5478, 0, 0], ["B", "3b", 0, 0, 0.5], ["B", "9e", 0.4525, 0, 0.5], ["O", "9e", 0.5921, 0, 0.5], ["O", "9e", 0.8597, 0, 0.5], ["O", "18f", 0.019, 0.2108, 0.179]], "relaxed_in": "r²SCAN", "starting_structure": "a calculated one from the Alexandria database"}, "ground_state": {"method": "r²SCAN", "program": "dft", "energy_above_hull_meV_per_atom": 0, "magnetic_order": "none"}, "notes_on_the_results": {"notes": ["By the unsettled areas, the line of largest area, at 1248 cm⁻¹ and of symmetry E, has an efficiency of 45.7 × 10⁻⁹ per cm and steradian, and 15% of the area of all the transverse lines. Together, they have 313 × 10⁻⁹ per cm and steradian.", "The line at 609 cm⁻¹ is 87% as strong as the strongest, so a small error could make them change places.", "No strongest line or area counts as a value, since the structure is unstable as calculated.", "For the three strongest lines by the unsettled areas, the sites with at least 15% of the kinetic energy are: B2 (64%) and O3 (16%) in the E line at 1248 cm⁻¹; O3 (72%) and O1 (17%) in the A1 line at 609 cm⁻¹; O2 (55%) and Sc (24%) in the E line at 291 cm⁻¹. An element's sites are numbered in the structure's order.", "An imaginary frequency means that in r²SCAN the crystal would distort along that vibration. Moving the atoms along the vibration at 63i cm⁻¹ would lower the space group to R3.", "Polar modes are given at their transverse frequencies, with only the Raman area that is scattered within about 15 cm⁻¹ of those. Their longitudinal and oblique waves scatter at other frequencies, up to 1401 cm⁻¹, and are left out of the lines, the total and the shares.", "An imaginary mode, A2 at 63i cm⁻¹, isn't Raman-active, and so isn't among the lines.", "The remaining notes are on the crystal's structure and ground state.", "Without spin–orbit coupling, a wide gap in r²SCAN of an oxide of Bi is typically within about 10% of the measured edge of absorption."]}, "run_times": {"this_property": ["r²SCAN DFPT Γ-point phonons, permittivity and Born charges with their ground state (20 atoms, 54 k-points, further k-points of its own for the field's response): 38 s on 16 vCPUs (AMD EPYC).", "r²SCAN DFPT Raman tensors and χ⁽²⁾ with their ground state (20 atoms, 3×3×3 k-mesh, further k-points of its own for the field's response): 24 s on 16 vCPUs (AMD EPYC).", "Together these used 17 vCPU-minutes."]}}